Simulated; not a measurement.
{"formula": "Be2Sn2As3P", "space_group": "C2", "property": "large polarons", "method": {"name": "r²SCAN, by Fröhlich's model and Feynman's solution of it, from the band masses, the Born charges and the vibrations at Γ", "program": "dft", "known_error": "In our tests on six simple semiconductors and halides, the electrons' coupling lay within 20% of the value that follows from measurements in five (listed by Devreese, arXiv:cond-mat/0004497) and was half of it in CuCl (whose measured phonon we took from memory), and holes, edges of d or f bands and compounds of Pb, Bi or Po weren't tested."}, "notes": ["Spin–orbit coupling is left out. Where the edge is made of the p, d or f levels of Sn or As, it can change a mass severalfold, and the other values change with the mass.", "Masses are in electron masses, at the polar phonons' energy from each band edge, and α is the Fröhlich coupling. The model leaves out short-range forces, which can trap a carrier whatever its α.", "Here k is in the reciprocal vectors of the cell that is given."], "caution": "Some of these results are doubtful; see the notes after them.", "structure": {"cell": {"a": 12.473, "b": 5.562, "c": 5.561, "beta": 116.28}, "sites": [["Be", "4c", 0.1214, 0, 0.3804], ["Sn", "4c", 0.1241, 0.4876, 0.87], ["As", "2a", 0, 0.7955, 0], ["As", "4c", 0.2499, 0.7439, 0.6952], ["P", "2b", 0, 0.1954, 0.5]], "relaxed_in": "r²SCAN", "starting_structure": "a calculated one from the Open Quantum Materials Database"}, "values": {"electron_frohlich_coupling": 0.167, "electron_polaron_binding_meV": 5.5, "electron_polaron_mass_m_e": 0.32, "hole_frohlich_coupling": 0.162, "hole_polaron_binding_meV": 5.4, "hole_polaron_mass_m_e": 0.31, "mean_longitudinal_polar_phonon_meV": 33}, "ground_state": {"method": "r²SCAN", "program": "dft", "energy_above_hull_meV_per_atom": 3, "magnetic_order": "none"}, "notes_on_the_results": {"notes": ["ε∞ is 11.05 and ε₀ is 12.9, and 1/ε∞ − 1/ε₀, as a mean over directions, is 0.0131. The longitudinal polar modes that screen most lie between 16 and 68 meV. One mean stands for them only roughly.", "Electrons, at a point near k = (0.75, 0, 0): the conductivity mass is 0.31, and α uses ⟨√m⟩² = 0.35. Summed over the polar modes, α is 0.17, and with a mean phonon of 33 meV the length √(ħ/2mω) is 18.3 Å. The polaron is bound by 5.5 meV, and its mass is 0.32. By direction and band, the masses run from about 0.23 to 1.0 or more, so one mass stands for them only roughly.", "Holes, at Γ: the conductivity mass is 0.30, and α uses ⟨√m⟩² = 0.34, over 2 bands. Summed over the polar modes, α is 0.16, and with a mean phonon of 33 meV the length √(ħ/2mω) is 18.3 Å. The polaron is bound by 5.4 meV, and its mass is 0.31. By direction and band, the masses run from about 0.081 to 1.1 or more, so one mass stands for them only roughly.", "With so narrow a calculated gap, ε∞ and a light band's mass can be far off, and the polarons' values with them.", "The remaining notes are on the crystal's structure and ground state.", "At its size, the gap in r²SCAN is typically 20 to 40% too narrow, by our tests, and can be under half the real one."]}, "run_times": {"this_property": ["r²SCAN DFPT Γ-point phonons, permittivity and Born charges with their ground state (8 atoms, 128 k-points, 432-point k-mesh for the density and further k-points of its own for the field's response): 55 s on 16 vCPUs (AMD EPYC).", "r²SCAN single point with band energies (8 atoms, 128 k-points, bands at 196 k-points): 13 s on 16 vCPUs (AMD EPYC).", "r²SCAN single point with band energies (8 atoms, 128 k-points, bands at 105 k-points): 24 s on 4 vCPUs (AMD EPYC).", "Together these used 20 vCPU-minutes."]}}